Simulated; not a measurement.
{"formula": "Bi2SeS2", "space_group": "Immm", "property": "surface energy and band edges", "of": {"face": "(0 1 0)", "termination": "Bi2SeS2, with Bi2SeS2 at 2.78 Å beneath it as cut"}, "method": {"name": "r²SCAN+rVV10 on a slab, with HSE06 for the band edges that are marked so", "program": "dft", "known_error": "In our tests on ten faces, ionisation energies were on average 0.4 eV off in HSE06 and 0.8 in r²SCAN, and up to 1.1 and 1.7 too low (MgO), and seven faces' affinities 0.3 and 0.4 eV off on average, and up to 0.9 and 1.2; the surface energy is untested."}, "notes": ["The cut breaks 7.5 Bi–S (2.81 Å) bonds per nm², for the two new faces together.", "The slab is bare and stoichiometric. A learned potential (PET-OMat) chose its cut and starting positions, from which r²SCAN+rVV10 relaxed it, with its middle held. A reconstruction may have been missed.", "The remaining notes are on the crystal's structure and ground state.", "The ground state's two gaps alone don't show whether spin–orbit coupling has inverted the bands.", "Without spin–orbit coupling, the gap in r²SCAN+rVV10 of a compound of Pb, Bi or Po can be far wider than the real one, as it is in PbTe and Bi₂Te₃.", "With spin–orbit coupling a gap in r²SCAN+rVV10 is usually too narrow, unless the bands are inverted, so it needn't be nearer the real one than the gap without."], "caution": "Some of these results are doubtful; see the notes after them.", "values": {"surface_energy_J_per_m2": 0.33, "ionisation_energy_eV": 5.29, "electron_affinity_eV": 4.25, "ionisation_energy_hse06_eV": 5.39, "electron_affinity_hse06_eV": 4.14, "gap_at_face_eV": 1.05, "tensile_surface_stress_averaged_over_directions_N_per_m": 0.0, "outer_atoms_move_out_from_slab_middle_A": {"Bi": -0.17, "Se": -0.26, "S": -0.01}}, "structure": {"cell": {"a": 4.083, "b": 5.559, "c": 12.976}, "sites": [["Bi", "4i", 0, 0, 0.1607], ["Se", "2b", 0, 0.5, 0.5], ["S", "4j", 0.5, 0, 0.3082]], "relaxed_in": "r²SCAN+rVV10", "starting_structure": "a calculated one from the Alexandria database", "slab": {"atoms": 40, "thickness_A": 22.2, "surface_cell": {"a": 4.08, "b": 12.98, "gamma": 90.0}}}, "ground_state": {"method": "r²SCAN+rVV10", "program": "dft", "energy_above_hull_meV_per_atom": 81, "magnetic_order": "none"}, "notes_on_the_results": {"notes": ["The values leave out spin–orbit coupling, which takes the crystal's gap from 1.05 to 0.32 eV, and can move both band edges. If it inverts the bands, the real face may have states that cross the gap.", "The remaining notes are on the crystal's structure and ground state.", "Another structure of this formula, one built by analogy with a form of Bi₂Te₂Se, in space group R-3m, lies 39 meV per atom below the crystal."]}, "run_times": {"this_property": ["The learned potential PET-OMat, first guess at the structure, which DFT may not use (5 atoms): 6 s on 4 vCPUs (AMD EPYC).", "The learned potential PET-OMat, screening and relaxations of candidate slabs, 3 runs (at most 128 atoms): from 34 s (1 face) to 1.9 min (14 faces) on 16 vCPUs, summing to 3.1 min.", "r²SCAN+rVV10 relaxation in a fixed cell, 8 runs (cell with vacuum): from 18 s (20 atoms, 9 k-points, 6 steps) to 2.0 min (40 atoms, 8 k-points, 9 steps) on 16 vCPUs (Intel Xeon), summing to 6.1 min.", "r²SCAN+rVV10 single point, 9 runs: from 6 s (5 atoms, 75 k-points) to 26 s (20 atoms, 15 k-points, cell with vacuum) on 4 vCPUs (Intel Xeon), summing to 2.3 min.", "r²SCAN+rVV10 single point, 7 runs (cell with vacuum): from 12 s (40 atoms, 3 k-points) to 54 s (40 atoms, 8 k-points) on 16 vCPUs (Intel Xeon), summing to 3.0 min.", "r²SCAN+rVV10 single point with band energies, 4 runs (cell with vacuum): from 28 s (20 atoms, 15 k-points, bands at 32 k-points) to 2.0 min (60 atoms, 8 k-points, bands at 18 k-points) on 16 vCPUs (Intel Xeon), summing to 4.1 min.", "r²SCAN+rVV10 single point with band energies, 2 runs (5 atoms, bands at 1 k-point): 5 s (48 k-points) and 7 s (135 k-points) on 4 vCPUs (Intel Xeon).", "HSE06 single point with band energies (5 atoms, 135 k-points, bands at 8 k-points): 11 s on 16 vCPUs (Intel Xeon).", "HSE06 single point, 4 runs (cell with vacuum): from 24 s (30 atoms, 3 k-points) to 2.3 min (40 atoms, 3 k-points) on 16 vCPUs (Intel Xeon), summing to 3.8 min.", "Together these used 5.6 vCPU-hours.", "These runs were for 4 cuts of its faces together."]}}